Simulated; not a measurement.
{"formula": "Y4BiPSe2", "space_group": "P2/m", "property": "Bader charges", "method": {"name": "r²SCAN+rVV10, with Bader's analysis of the density", "program": "our DFT code", "known_error": "In our tests on over 100 crystals, our DFT code's and VASP's mean charges of an element differed by 0.01 e in the median, and by about 0.3 e at most, in perchlorates, where our DFT code's match a calculation with all the electrons."}, "notes": ["Sites are numbered by element in the order of the structure's list, and are given only where an element's atoms differ by 0.05 e or more.", "A Bader charge is not an oxidation state: in a salt it's usually smaller, and in an alloy it also counts how the atoms share the space.", "Our own script averages the atoms' charges, and gives any maximum of the density on a bond between two like atoms of a non-metal or metalloid to those atoms.", "Electrons between the atoms, as in an electride, count as an atom's unless the density has a maximum there.", "The values leave out spin–orbit coupling."], "values": {"mean_charges_e": {"Y": 1.74, "Bi": -1.72, "P": -2.08, "Se": -1.58}, "charges_of_unlike_sites_e": {"Y1": 1.77, "Y2": 1.71, "Se1": -1.51, "Se2": -1.64}, "mean_basin_volumes_Å3": {"Y": 16.1, "Bi": 39.7, "P": 32.2, "Se": 33.0}}, "structure": {"cell": {"a": 7.141, "b": 4.135, "c": 7.27, "beta": 109.36}, "sites": [["Y", "2m", 0.2394, 0, 0.728], ["Y", "2n", 0.2528, 0.5, 0.2727], ["Bi", "1a", 0, 0, 0], ["P", "1f", 0, 0.5, 0.5], ["Se", "1e", 0.5, 0.5, 0], ["Se", "1g", 0.5, 0, 0.5]], "relaxed_in": "r²SCAN+rVV10", "starting_structure": "a calculated one from the Alexandria database"}, "ground_state": {"method": "r²SCAN+rVV10", "program": "our DFT code", "energy_above_hull_meV_per_atom": 63, "magnetic_order": "none"}, "run_times": {"this_property": ["Our DFT code, r²SCAN+rVV10 single point with Bader charges (8 atoms, 420 k-points): 17 s on 16 vCPUs (Intel Xeon)."]}}